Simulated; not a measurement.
{"film": "amorphous InGaZnO₄ of low density (5.53 g/cm³)", "defect": "an oxygen vacancy", "method": "Plane-wave PAW DFT in VASP 6.6.1, with the potentials In_d, Ga_d_GW, Zn, O and H, at 450 eV, in a periodic amorphous cell of about 72 metal atoms, made self-consistent at the one k-point (¼, ¼, ¼). Each run begins with a rough one in PBEsol, which in a charged cell gives a BRMIX warning, as it starts from neutral atoms. Every run is a single point at a structure that r²SCAN relaxed in our DFT code, in a cell that a learned potential had quenched. A defect's structure is a minimum from a search about one site. It needn't be the lowest there, nor its charge the stable one. The cell has one defect for about 100 O, and a uniform background cancels any charge. Its O are matched to the perfect film's by the least movement, which also names any vacant site, and a distance from the defect is from the nearest of that site and its H. r²SCAN and LAK are meta-GGAs, and HSE06 is a screened hybrid. A shift is a core electron's binding energy, as XPS sees it, less its element's mean in the perfect cell. An initial-state shift has no hole, and is that of the depth of r²SCAN's 1s level, for the metals too. A shift with the hole comes from the cost in total energy of taking an electron from one atom's O 1s, In 3d, Ga 2p or Zn 2p shell and out of the cell, while the valence electrons relax, without spin, and the atoms and the other core electrons are held. That cost less the 1s level's depth is set against its mean over eight O, or two atoms of that metal, drawn at random from the perfect cell, and the difference is added to the initial-state shift. A defect's cell is aligned with the perfect one on the levels of the half of the atoms that lie furthest from the defect. The atoms described are any hydroxyl's O, the nearest metal to any H on metal and, where electrons are trapped, the nearby metal or pair of metals whose spheres gain most s electrons in r²SCAN. Beside an H, those must also match the metals that hold the electrons in our DFT code. If that leaves no O or no metal, the most changed one is added, which is that within 4 Å whose 1s level the defect moves most, up or down. In, Ga and Zn count as bonded to O within 2.65, 2.35 and 2.5 Å, and to H within 2.45, 2.2 and 2.25, and H to O within 1.3.", "film's_making": "The film is modelled by 8 cubic, periodic and stoichiometric cells of 168 atoms, with no surface and no hydrogen of their own. A learned potential cooled each from a melt, at 10 K/ps from 1,900 to 700 K, in a swollen box that it then released, which left it less dense, with wider voids. r²SCAN relaxed the cells to zero pressure, though a cube keeps a shear stress of about 1 GPa, and aged them: it put a vacancy (neutral, and +2) or a proton at each O, or a hydride beside each metal atom, relaxed, undid that and relaxed again, and kept any form that was over 0.04 eV lower with no O–O or metal–metal bond. A wider search can still find lower ones. A sputtered or ALD film isn't made so, and its structure may differ.", "known_errors": "An initial-state shift can have the wrong sign beside a defect: in our first 450 or so defects, r²SCAN's hole added 0.4 to 1.0 eV at a hydroxyl, and took 0.3 to 1.0 eV from a metal with trapped electrons, 0.2 ± 0.1 from a hydride's metal and 0.1 ± 0.2 from an O beside a vacancy. Beside a charged defect that was alone, with no free carriers, the shifts would be roughly 0.2 eV higher for each positive charge and lower for each negative one, which can be 100% of them, and that isn't added. The few drawn atoms leave the zero of the shifts with a hole unsure by about 0.04 eV, or 8% of a shift of 0.5 eV. In five defects' cells, a cutoff of 600 eV or four k-points moved r²SCAN's shifts by at most 0.01 eV, or 2% of their mean size. Between gases, such shifts were within about 5% of those of PySCF with all electrons, though each metal had only two or three gases. No larger cell was tried, and no second code has repeated a film.", "lab_check": "Against hydroxyls' measured O 1s shifts in eight crystalline hydroxides and oxyhydroxides, r²SCAN's were 14% (0.16 eV) off on average, mostly too small, which passes our bar of 25%. LAK's and HSE06's were 12% off. In amorphous InGaZnO₄, ZnGa₂O₄ and ZnAl₂O₄, seven separations of O 1s from a metal's line, less the same in that metal's own oxide, were 92% (0.23 eV) off in r²SCAN, which misses that bar, though the sources themselves scatter by 0.1 to 0.3 eV. The shifts of metal–metal bonds in GaSe and InSe had the right sign and were 33% too small, but are too few for a test. No shift at a vacancy or a hydride was checked.", "series": "XPS shifts: oxygen vacancies in amorphous InGaZnO₄ of low density (5.53 g/cm³)", "cell": {"name": "cell 5, site 101", "atoms_with_no_defect": "In24 Ga24 Zn24 O96", "side_Å": 13.09, "film's_density_g/cm³": 5.53}, "charge": "+2", "metals_about_the_vacant_site_in_the_perfect_film": "In2Ga", "atoms_within_4_Å_of_the_defect_or_described_below,_by_their_numbers_in_this_cell,_xyz_in_Å": "the vacant site: 0.00 0.00 0.00; In 14: -1.46 -1.39 0.66; O 72: 1.97 0.68 -1.08; O 114: 0.60 -2.13 0.87; In 6: 2.08 -1.28 -0.52; Ga 46: 0.64 1.80 -1.78; O 110: -0.90 -0.62 2.53; O 157: 0.23 2.80 -0.34; O 128: -0.32 0.63 -2.75; O 113: -1.44 -2.34 -1.36; Ga 26: 0.64 -1.56 2.73; O 111: -2.02 2.08 1.53; O 146: -3.27 -0.60 0.06; O 82: 1.42 -2.86 -1.61; O 103: -2.42 2.38 -1.19; O 164: 2.14 -0.54 2.86; Zn 62: -1.30 1.19 3.15; Ga 36: -1.54 3.34 0.26; Zn 51: -3.46 1.29 0.09; Zn 65: -2.09 1.40 -2.90; Zn 71: 1.91 1.38 3.05; O 131: 2.48 2.58 1.58; Ga 41: -0.50 -2.51 -2.96; In 3: 3.36 2.07 -0.46; Zn 61: -3.14 -1.40 -1.98", "about_this_form": ["The perfect film here is a lower form of the cell, to which the search for this defect led, though the drawn atoms are the first form's.", "The film doesn't go back once this defect is undone, so its changes include a lasting rearrangement."], "atoms": [{"line": "O 1s of atom 72", "is": "the most changed O within 4 Å", "neighbours_(and_how_many_O_each_metal_has)": "Ga at 1.88 Å (4 O), In at 2.04 Å (4 O), In at 2.07 Å (5 O)", "from_the_defect_Å": 2.35, "in_the_perfect_film": "Ga at 1.87 Å (4 O), In at 2.02 Å (5 O), In at 2.14 Å (5 O)", "moved_from_there_Å": 0.3, "initial-state_shift_in_r²SCAN_eV": 0.65, "of_which_the_change_from_the_perfect_film_eV": 0.68, "shift_with_the_hole_eV": {"r²SCAN": 0.57, "LAK": 0.6, "HSE06": 0.64}}, {"line": "Ga 2p of atom 46", "is": "the most changed metal within 4 Å", "neighbours": "O at 1.80, 1.80, 1.88 and 1.91 Å; nearest metal Zn at 2.97 Å", "from_the_defect_Å": 2.62, "in_the_perfect_film": "O at 1.80, 1.80, 1.86 and 1.87 Å; nearest metal In at 3.00 Å", "moved_from_there_Å": 0.75, "initial-state_shift_in_r²SCAN_eV": 0.18, "of_which_the_change_from_the_perfect_film_eV": 0.65, "shift_with_the_hole_eV": {"r²SCAN": 0.11, "LAK": 0.13, "HSE06": 0.11}}], "other_atoms_within_4_Å": {"columns": "the atom (and its neighbours), its distance from the defect in Å, its initial-state shift in r²SCAN, and the change in that from the perfect film, in eV", "rows": ["In 14 (5 O, was 6 O) 2.12 0.41 0.60", "O 114 (In2GaZn) 2.38 0.90 0.57", "In 6 (4 O, was 5 O) 2.50 0.69 0.54", "O 110 (InGaZn, was In2GaZn) 2.75 0.04 -0.18", "O 157 (InGa2) 2.83 -0.21 0.11", "O 128 (Ga2Zn) 2.84 0.08 0.33", "O 113 (In2GaZn) 3.06 0.47 -0.02", "Ga 26 (4 O) 3.21 0.18 -0.03", "O 111 (GaZn3) 3.28 -0.51 0.14", "O 146 (In2Zn2, was In2Zn) 3.33 0.04 0.61", "O 82 (InGaZn, was InGa2Zn) 3.57 0.27 -0.35", "O 103 (GaZn3) 3.59 -0.29 0.00", "O 164 (GaZn2) 3.61 0.24 -0.19", "Zn 62 (4 O) 3.61 -0.51 -0.09", "Ga 36 (5 O) 3.69 -0.51 0.06", "Zn 51 (4 O) 3.69 -0.08 0.08", "Zn 65 (4 O) 3.84 -0.24 0.02", "Zn 71 (4 O) 3.85 0.01 -0.16", "O 131 (In3Zn) 3.91 -0.12 0.04", "Ga 41 (4 O) 3.91 -0.01 -0.22", "In 3 (5 O) 3.97 0.07 0.12", "Zn 61 (5 O, was 4 O) 3.97 0.04 0.02"]}, "initial-state_shifts_in_r²SCAN_of_the_cell's_95_O": {"mean_change_from_the_perfect_film_of_the_12_within_4_Å_eV": 0.14, "greatest_eV": {"here": 0.9, "at_the_same_sites_in_the_perfect_film": 0.97}, "number_over_+0.8_eV": {"here": 2, "at_the_same_sites_in_the_perfect_film": 2}}, "rough_addition_to_the_shifts_beside_the_defect_if_it_were_alone,_with_no_background_or_free_carriers,_as_a_point_charge_in_the_film's_calculated_static_permittivity_eV": 0.46, "mean_seconds_for_one_hole_on_16_vCPUs,_with_the_last_two_starting_from_r²SCAN's_orbitals": {"the start in PBEsol": 318, "r²SCAN": 585, "LAK": 677, "HSE06": 3322}, "run_times": ["r²SCAN ground state, with core levels and field gradients, in VASP, 2 runs (167 to 168 atoms): 627 to 809 s each on 16 vCPUs (AMD EPYC).", "single points with a core hole in r²SCAN, then LAK, then HSE06, in VASP, 2 runs (167 atoms): 4,879 to 4,928 s each on 16 vCPUs (AMD EPYC).", "LAK ground state, with core levels and field gradients, in VASP (167 atoms): 949 s on 16 vCPUs (AMD EPYC).", "HSE06 ground state, with core levels and field gradients, in VASP (167 atoms): 2,902 s on 16 vCPUs (Intel Xeon)."]}